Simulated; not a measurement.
{"formula": "TaAgAu", "space_group": "P4/nmm", "property": "surface energy and work function", "of": {"face": "(1 0 0)", "termination": "half a plane of TaAgAu, with TaAgAu at 1.43 Å beneath it as cut"}, "method": {"name": "r²SCAN on a slab", "program": "dft", "known_error": "In our r²SCAN tests, work functions were 0.2 eV too low on average and up to 0.7 (37 faces of 16 crystals), and five elements' mean surface energies within 21% of measurement; compounds' are untested."}, "notes": ["The surface stress is rough: in our test on one face of a metal, it went from 0.8 to 1.9 N/m with the mesh and the thickness.", "The cut leaves half of one plane on each side, and a face that ends in a whole plane can have very different values.", "The cut breaks 10.9 Ag–Ag (2.86 to 2.91 Å), 10.9 Ag–Au (2.95 Å), 10.9 Ta–Au (2.90 Å), 10.9 Ta–Ta (2.86 to 3.00 Å) and 5.5 Au–Au (2.86 Å) bonds per nm², for the two new faces together.", "The slab is bare and stoichiometric. A learned potential (PET-OMat) chose its cut and starting positions, from which r²SCAN relaxed it. A reconstruction may have been missed, and no other thickness was tried.", "The values leave out spin–orbit coupling."], "structure": {"origin_choice": 2, "cell": {"a": 2.862, "c": 12.776}, "sites": [["Ta", "2c", 0.25, 0.25, 0.0869], ["Ag", "2c", 0.25, 0.25, 0.4179], ["Au", "2c", 0.25, 0.25, 0.7503]], "relaxed_in": "r²SCAN", "starting_structure": "a calculated one from the Alexandria database", "slab": {"atoms": 60, "thickness_A": 14.3, "surface_cell": {"a": 2.86, "b": 25.55, "gamma": 90.0}}}, "values": {"surface_energy_J_per_m2": 1.73, "work_function_eV": 4.38, "tensile_surface_stress_averaged_over_directions_N_per_m": 1.4, "outer_atoms_move_out_from_slab_middle_A": {"Ta": -0.22, "Ag": -0.13, "Au": -0.05}}, "ground_state": {"method": "r²SCAN", "program": "dft", "energy_above_hull_meV_per_atom": 26, "magnetic_order": "none"}, "notes_on_the_results": {"notes": ["Another cut of this face gives 1.71 J/m²."]}, "run_times": {"this_property": ["The learned potential PET-OMat, first guess at the structure, which DFT may not use (6 atoms): 6 s on 4 vCPUs (AMD EPYC).", "The learned potential PET-OMat, screening and relaxations of candidate slabs, 3 runs (at most 112 atoms): from 45 s (1 face) to 3.1 min (14 faces) on 16 vCPUs (AMD EPYC), summing to 4.7 min.", "r²SCAN relaxation in a fixed cell (6 atoms, 169 k-points, cell with vacuum, 4 steps): 6 s on 4 vCPUs (AMD EPYC).", "r²SCAN relaxation in a fixed cell, 4 runs (cell with vacuum): from 33 s (30 atoms, 39 k-points, 4 steps) to 2.5 min (60 atoms, 26 k-points, 6 steps) on 16 vCPUs, summing to 4.8 min.", "r²SCAN single point, 4 runs (6 atoms): from 13 s (361 k-points, cell with vacuum) to 52 s (2,280 k-points) on 4 vCPUs (AMD EPYC), summing to 1.9 min.", "r²SCAN single point, 5 runs: from 34 s (12 atoms, 1,311 k-points) to 2.9 min (60 atoms, 57 k-points, cell with vacuum) on 16 vCPUs (AMD EPYC), summing to 5.9 min.", "Together these used 4.3 vCPU-hours.", "These runs were for 5 cuts of its faces together."]}}